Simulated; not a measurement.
{"formula": "Y6Ge2Se3S", "space_group": "C2/m", "property": "plasma frequency and Fermi velocity", "method": {"name": "r²SCAN", "program": "The DFT code and BoltzTraP2 26.3.1", "known_error": "In our tests on 28 metals, its plasma frequencies missed the measured ones by 13% in the median and were mostly too high, most of all in the magnets Fe and FeSn, at 1.7 and 2.6 times the measured."}, "notes": ["BoltzTraP2 interpolated the bands from 3979 irreducible k-points. The sums over the Fermi surface are at 300 K, without spin–orbit coupling. The plasma frequency is Drude's, unscreened. All electrons are taken to have one mean free path λ, which isn't calculated. Correlations that make electrons heavier are left out."], "values": {"plasma_frequency_eV": 3.88, "rms_fermi_velocity_1e5_m_per_s": 7.09, "resistivity_times_mean_free_path_1e-16_ohm_m2": 23.8, "lowest_plasma_frequency_eV": 3.63, "highest_plasma_frequency_eV": 4.03, "resistivity_times_mean_free_path_along_best_axis_1e-16_ohm_m2": 21.9, "resistivity_times_mean_free_path_along_worst_axis_1e-16_ohm_m2": 26.6}, "structure": {"cell": {"a": 17.856, "b": 4.086, "c": 8.196, "beta": 103.72}, "sites": [["Y", "4i", 0.1643, 0, 0.5926], ["Y", "4i", 0.1693, 0, 0.0752], ["Y", "4i", 0.4952, 0, 0.2561], ["Ge", "4i", 0.3344, 0, 0.1696], ["Se", "2a", 0, 0, 0], ["Se", "4i", 0.3353, 0, 0.6654], ["S", "2c", 0, 0, 0.5]], "relaxed_in": "r²SCAN", "starting_structure": "a calculated one from the Alexandria database"}, "ground_state": {"method": "r²SCAN", "program": "dft", "energy_above_hull_meV_per_atom": 17, "magnetic_order": "none"}, "notes_on_the_results": {"notes": ["The plasma frequency is 4.03 eV along b, 3.96 at 18° from [101] and 3.63 at 23° from [10−1], with a root mean square of 3.88. On their own k-mesh, these sums have 0.28 states per eV and atom at the Fermi level.", "The resistivity times λ is 21.9 × 10⁻¹⁶ Ω m² along b, 23.3 at 27° from the normal to the ab plane and 26.6 at 5° from [10−1], with a harmonic mean of 23.8."]}, "run_times": {"this_property": ["r²SCAN single point with band energies, 10 runs (12 atoms, 160 k-points): from 13 s (bands at 85 k-points) to 64 s (bands at 1,989 k-points) on 16 vCPUs (AMD EPYC), summing to 5.3 min.", "BoltzTraP2, band interpolation and Boltzmann transport, 4 runs (12 atoms, 3 bands): from 6 s (557 irreducible k-points) to 14 s (1,453 irreducible k-points) on 4 vCPUs (AMD EPYC), summing to 34 s.", "BoltzTraP2, band interpolation and Boltzmann transport (12 atoms, 3 bands, 3,979 irreducible k-points): 45 s on 32 vCPUs (AMD EPYC).", "Together these used 1.8 vCPU-hours."]}}